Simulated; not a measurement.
{"formula": "Si3N4", "space_group": "Fd-3m", "property": "point defect", "of": {"defect": "Ti on Si's site", "site": ["Si", "8a", 0.125, 0.125, 0.125]}, "method": {"name": "HSE06 supercell at one k-point, with the atoms held where r²SCAN left them after a search in PBEsol, and corrected for its size", "program": "VASP 6.6.1, with our DFT code for the band gap and the permittivities, and pydefect 0.10.1 for the correction", "known_error": "Twelve levels of V to Ni in five semiconductors, none an oxide or halide, lay 0.2 eV too near the valence band on average and up to 0.75."}, "notes": ["Where Ti has a partly filled d or f shell, its levels are less sure, since its structures and spins come from semilocal functionals, and a hybrid too can misplace such a shell.", "An electron that might trap itself beside it wasn't sought. Only the nearest neighbours are listed, so longer bonds may be left out.", "The remaining notes are on the crystal's structure and ground state.", "The gap in r²SCAN is typically 20 to 30% too narrow, by our tests."], "caution": "Some of these results are doubtful; see the notes after them.", "structure": {"origin_choice": 2, "cell": {"a": 7.73}, "sites": [["Si", "8a", 0.125, 0.125, 0.125], ["Si", "16d", 0.5, 0.5, 0.5], ["N", "32e", 0.2574, 0.2574, 0.2574]], "relaxed_in": "r²SCAN", "starting_structure": "a calculated one from the Open Quantum Materials Database"}, "values": {"host_band_gap_eV": 4.75, "stable_charges": [0, -1], "transition_levels": [{"charges": "0/-1", "above_valence_band_eV": 3.88, "below_conduction_band_eV": 0.87}]}, "ground_state": {"method": "r²SCAN", "program": "our DFT code", "energy_above_hull_meV_per_atom": 161, "magnetic_order": "none"}, "notes_on_the_results": {"notes": ["Charges from +2 to −4 were calculated, in a supercell of 84 atoms whose images lie 9.5 Å apart. There, at one mean-value k-point, away from Γ, VASP relaxed 25 defect structures with PBEsol, and then, with r²SCAN, the best at each charge that the defect held. A relaxation stops, often at its first step in the second functional, once it is predicted to gain under 4 meV more in the first or 8 meV in the second, and that gain is counted. One that runs out of steps may have up to 50 meV left. The size correction (after Kumagai and Oba) uses a static permittivity of 12.0. Of two sites it is on the one that is lowest at a charge of 0, by 0.14 eV in PBEsol. Its other charges were started only there, and on another site its levels may differ.", "VASP then ran HSE06 on three of the defect's structures and on the perfect cell, with the atoms held. Those are the states that were stable in r²SCAN or might become so, with any other spin that lay lowest in PBEsol but that neither of the two could hold, and the hybrid hasn't tested any other charge. The valence-band top is the perfect cell's highest level, moved by r²SCAN's step from its k-point to the true top, and the gap of 4.8 eV is HSE06's by our DFT code.", "As the Fermi level rises through the gap, the defect's charge goes from 0 to −1. (0/−1) lies 3.88 eV above the valence-band top and 0.87 eV below the conduction-band bottom. No positive state was found to be stable in the gap (though the crossing (+2/0) lies only 0.23 eV inside the valence band).", "Counting from the valence-band top, the study from r²SCAN's energies, in the same gap, has (0/−1) at 4.32 eV.", "At a charge of 0, it has 4 N at 1.89 Å, where Si had 4 N at 1.77 Å. At a charge of −1, with one unpaired electron and 93% of the atoms' spin on one Ti, it has 4 N at 1.95 Å, where Si had 4 N at 1.77 Å.", "HSE06 often makes so wide a gap too narrow, by a few tenths of an eV or, in the widest, by over 2 eV, so levels may lie further from one edge or both than is given, and one just inside the true gap may be missed.", "The remaining notes are on the crystal's structure and ground state.", "The crystal lies 161 meV per atom above another structure of this formula, a measured one (COD 2102550) in space group P6_3/m."]}, "run_times": {"this_property": ["Our DFT code, r²SCAN single point (14 atoms, 5×5×5 k-mesh): 6 s on 4 vCPUs (AMD EPYC).", "Our DFT code, HSE06 single point with band energies (14 atoms, 4×4×4 k-mesh, bands at 1 k-point): 15 s on 16 vCPUs (AMD EPYC).", "Our DFT code, r²SCAN single point with band energies (14 atoms, 6×6×6 k-mesh, bands at 4 k-points): 5 s on 4 vCPUs (AMD EPYC).", "Our DFT code, r²SCAN DFPT Γ-point phonons, permittivity and Born charges with their ground state (14 atoms, 5×5×5 k-mesh, further k-points of its own for the field's response): 12 s on 16 vCPUs (AMD EPYC).", "pydefect, finite-size charge corrections, 29 runs: 2 to 3 s each on 4 vCPUs, summing to 65 s.", "Its runs, timed or not, include those on the perfect crystal, and the semilocal search for the defect's structures."]}}